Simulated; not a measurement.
{"formula": "CaCO3", "space_group": "R-3c", "property": "orbital make-up of the electronic states", "method": {"name": "r²SCAN, with Löwdin's projections of the states", "program": "our DFT code", "known_error": "In our tests on 61 crystals, our DFT code and VASP agreed within 0.05 eV on a centre and 1 point on a share nine times in ten, but another choice of orbitals often changes a share by 10 to 60% of itself, and typically moves a centre by 0.1 eV, or by 0.3 for an early metal's d and 0.7 for a metal's p."}, "notes": ["Our DFT code projects the states on free atoms' orbitals, made orthogonal by Löwdin's method, and our own script averages over energy, so counts and shares are approximate.", "A shell's centre is the mean energy of the middle 80% of its filled states, over all its element's atoms, and its marks are the means around their 10% and 90% points. Its count includes its share of the bonds, so a formally empty shell has one too.", "What a shell has below the lowest energy that is counted, as in the 2s bands of N, O and F, is left out, so its count can be short.", "Energies are from the valence-band top, and states are counted down to −12 eV. A shell may have gaps between its marks, so its centre is a mean and needn't be a level. Weight in a distant band can pull a mark far out, and the centre too.", "The shares of the highest filled and the lowest empty state are means over any states that are degenerate with them. Those within 0.3 eV can differ, since a flatter band nearby can outweigh that state.", "The rest of the states lies in shells that aren't named, such as most elements' outer s, or in no orbital, as between the atoms. Most metals' empty p shells aren't projected on, so their neighbours' counts and shares take in part of that weight.", "The empty d shell of Ca is projected on for the shares, and not for the counts.", "The d shell of Ca is wide enough to take in part of the neighbours' states, so its weight in the filled states can be too high.", "The remaining notes are on the crystal's structure and ground state.", "The gap in r²SCAN is typically 20 to 30% too narrow, by our tests."], "values": {"filled_shells": {"C 2p": {"electrons_per_atom": 1.4, "centre_eV": -5.83, "lower_mark_eV": -6.2, "upper_mark_eV": -5.4}, "O 2p": {"electrons_per_atom": 4.9, "centre_eV": -2.98, "lower_mark_eV": -6.7, "upper_mark_eV": -0.5}}, "shares_within_0.3_eV_of_the_valence_band_top_percent": {"O 2p": 96, "Ca 3d": 2, "the rest": 1}, "shares_within_0.3_eV_of_the_conduction_band_bottom_percent": {"C 2p": 46, "O 2p": 27, "Ca 3d": 19, "the rest": 8}, "shares_of_the_highest_filled_state_percent": {"O 2p": 99, "the rest": 1}, "shares_of_the_lowest_empty_state_percent": {"C 2p": 41, "Ca 3d": 21, "O 2p": 18, "the rest": 20}}, "structure": {"cell": {"a": 5.003, "c": 16.966}, "sites": [["Ca", "6b", 0, 0, 0], ["C", "6a", 0, 0, 0.25], ["O", "18e", 0.2571, 0, 0.25]], "relaxed_in": "r²SCAN", "starting_structure": "a calculated one from the Materials Project"}, "ground_state": {"method": "r²SCAN", "program": "our DFT code", "energy_above_hull_meV_per_atom": 0, "magnetic_order": "none"}, "notes_on_the_results": {"notes": ["The remaining notes are on the crystal's structure and ground state.", "The crystal's relaxation began in space group P2_1/c with 20 atoms in the primitive cell, and ended within 0.03 Å of the higher symmetry of space group R-3c."]}, "run_times": {"this_property": ["Our DFT code, r²SCAN single point with density of states, 2 runs (10 atoms, 6×6×6 k-mesh, 13×13×13 k-mesh for the density of states): 8 to 9 s each on 16 vCPUs (AMD EPYC).", "Of these, the runs added for the analysis of the shells (methods run: r²SCAN) used 2.4 vCPU-minutes.", "Of these, the runs added for the analysis of the band edges (methods run: r²SCAN) used 2.1 vCPU-minutes.", "A calculation may also rest on runs that weren't added for it."]}}